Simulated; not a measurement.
{"formula": "RbV2MoO8", "space_group": "P-1", "property": "Bader charges", "method": {"name": "r²SCAN+U (U = 1 eV on V and 2.7 eV on Mo), with Bader's analysis of the density", "program": "our DFT code", "known_error": "In our tests on over 100 crystals, our DFT code's and VASP's mean charges of an element differed by 0.01 e in the median, and by about 0.3 e at most, in perchlorates, where our DFT code's match a calculation with all the electrons."}, "notes": ["Sites are numbered by element in the order of the structure's list, and are given only where an element's atoms differ by 0.05 e or more.", "A Bader charge is not an oxidation state: in a salt it's usually smaller, and in an alloy it also counts how the atoms share the space.", "Our own script averages the atoms' charges, and gives any maximum of the density on a bond between two like atoms of a non-metal or metalloid to those atoms.", "The remaining notes are on the crystal's structure and ground state.", "The gap in r²SCAN+U may be too narrow, but a U on Mo or W can also open a gap in a crystal that is really a metal.", "r²SCAN+U can choose the wrong magnetic order, or give one to a crystal that really has none.", "A U can give moments to a compound with one d electron that really has none, as it does the metal SrVO₃, and VO₂, whose ions really pair.", "With a U, an order of the d orbitals can distort a crystal far more than it really does."], "values": {"mean_charges_e": {"Rb": 0.91, "V": 2.28, "Mo": 2.79, "O": -1.03}, "charges_of_unlike_sites_e": {"O1": -1.05, "O2": -1.09, "O3": -1.1, "O4": -0.9}, "mean_basin_volumes_Å3": {"Rb": 27.3, "V": 7.8, "Mo": 9.2, "O": 17.5}}, "structure": {"cell": {"a": 5.348, "b": 5.364, "c": 8.011, "alpha": 86.96, "beta": 87.76, "gamma": 63.2}, "sites": [["Rb", "1a", 0, 0, 0], ["V", "2i", 0.3608, 0.3657, 0.2974], ["Mo", "1b", 0, 0, 0.5], ["O", "2i", 0.2049, 0.2163, 0.4314], ["O", "2i", 0.2204, 0.721, 0.3321], ["O", "2i", 0.2685, 0.8015, 0.6655], ["O", "2i", 0.3098, 0.3284, 0.105]], "relaxed_in": "r²SCAN+U (U = 1 eV on V and 2.7 eV on Mo)", "starting_structure": "a calculated one from the Alexandria database"}, "ground_state": {"method": "r²SCAN+U", "program": "our DFT code", "energy_above_hull_meV_per_atom": 25, "magnetic_order": "antiferromagnetic"}, "notes_on_the_results": {"notes": ["The basins leave out 6% of the cell, where the density is under 0.001 electrons per bohr³.", "The remaining notes are on the crystal's structure and ground state.", "The crystal's relaxation began in space group P-3m1 with 12 atoms in the primitive cell, and didn't keep that symmetry."]}, "run_times": {"this_property": ["Our DFT code, r²SCAN+U single point with Bader charges (24 atoms, 90 k-points, spin-polarised): 2.0 min on 16 vCPUs (Intel Xeon)."]}}